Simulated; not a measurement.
{"formula": "YHfPd2", "space_group": "P4/mmm", "property": "electric field gradients and quadrupole couplings", "method": {"name": "r²SCAN", "program": "our DFT code", "known_error": "In our tests on 74 crystals, 83 quadrupole couplings of various elements lay typically 10% from the measured ones, and within 25% four times in five, though small ones can be far off."}, "notes": ["The gradients are for atoms at rest. Vzz is the tensor's principal value of largest size. A coupling is the size of eQVzz/h, for the isotope's tabulated quadrupole moment Q (Stone, IAEA, INDC(NDS)-0833, 2021).", "Spin–orbit coupling is left out, which can move the gradients at and beside Hf. In our tests it moved some heavy elements' by next to nothing, and Bi's in Bi₂Se₃ by over half.", "The gradient at Pd is what is left of large parts that cancel. In our repeats of gradients over 0.3 × 10²¹ V/m² that passed our other checks, our DFT code's and VASP's sizes differed by over a quarter at 3 of 36 sites of Pd and 12 of 55 of Pt."], "caution": "Some of these results are doubtful; see the notes after them.", "values": {"sites": {"Y": {"Vzz_1e21_V_per_m2": -7.38, "asymmetry": 0.0}, "Hf": {"Vzz_1e21_V_per_m2": 9.22, "asymmetry": 0.0, "Vzz_axis": "along c", "isotope": "177Hf", "quadrupole_coupling_size_MHz": 752, "highest_NQR_line_MHz": 161}, "Pd": {"Vzz_1e21_V_per_m2": -5.89, "asymmetry": 0.0, "isotope": "105Pd", "quadrupole_coupling_size_MHz": 94.0, "highest_NQR_line_MHz": 28.2}}}, "structure": {"cell": {"a": 3.352, "c": 7.103}, "sites": [["Y", "1a", 0, 0, 0], ["Hf", "1b", 0, 0, 0.5], ["Pd", "2h", 0.5, 0.5, 0.2897]], "relaxed_in": "r²SCAN", "starting_structure": "a calculated one from the Alexandria database"}, "ground_state": {"method": "r²SCAN", "program": "our DFT code", "energy_above_hull_meV_per_atom": 51, "magnetic_order": "none"}, "notes_on_the_results": {"notes": ["At Y and Pd, a coarser mesh of k-points may change the gradient by up to a quarter, or by 0.04 × 10²¹ V/m² where it is small."]}, "run_times": {"this_property": ["Our DFT code, r²SCAN single point with electric field gradients (4 atoms, 12,672 k-points): 12 s on 16 vCPUs (AMD EPYC).", "Our DFT code, r²SCAN single point with electric field gradients (4 atoms, 4,624 k-points): 35 s on 4 vCPUs (Intel Xeon).", "Together these used 5.5 vCPU-minutes."]}}